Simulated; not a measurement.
{"formula": "OsBr6Cl2", "space_group": "P2_1/c", "property": "altermagnetism and spin splitting", "method": {"name": "r²SCAN+rVV10", "program": "dft", "known_error": "Its classing of a given order agreed with a second analysis for all 137 antiferromagnets in our tests, so it is as sure as the calculated order and structure."}, "notes": ["The values leave out spin–orbit coupling.", "The remaining notes are on the crystal's structure and ground state.", "Without a U, the gap in r²SCAN+rVV10 of a compound with moments on an open d shell can be several times too narrow.", "The magnetic orders were compared without spin–orbit coupling, which is strong on Os, and can change which is lowest.", "r²SCAN+rVV10 can choose the wrong magnetic order, or give one to a crystal that really has none."], "caution": "The crystal's structure or ground state is in some doubt; see the notes after the results.", "structure": {"cell": {"a": 7.094, "b": 7.183, "c": 10.58, "beta": 107.14}, "sites": [["Os", "2a", 0, 0, 0], ["Br", "4e", 0.1884, 0.2002, 0.534], ["Br", "4e", 0.3029, 0.6869, 0.5094], ["Br", "4e", 0.4466, 0.1907, 0.7594], ["Cl", "4e", 0.0493, 0.533, 0.7208]], "relaxed_in": "r²SCAN+rVV10", "starting_structure": "a calculated one from the Alexandria database"}, "values": {"is_altermagnet": false, "largest_spin_moment_within_a_sphere_μB": 1.05, "best_other_order_less_best_altermagnet_meV_per_magnetic_atom": -11}, "ground_state": {"method": "r²SCAN+rVV10", "program": "dft", "energy_above_hull_meV_per_atom": 27, "magnetic_order": "antiferromagnetic"}, "notes_on_the_results": {"notes": ["In the calculated order, spins are opposed in all of the Os–Os pairs at 6.39 Å and in all at 7.09 Å. The real crystal's pattern can be another.", "It isn't an altermagnet, since a translation takes one spin's atoms to the other's, which makes the two spins' bands the same at every k-point. Of the orders that were searched, the best altermagnet lies 11 meV per Os higher. That compares the best order of each sort on the structure and k-points of the search's rougher runs, and so leaves out what each gains by relaxing.", "The remaining notes are on the crystal's structure and ground state.", "The ground state's band edges weren't searched for again with spin–orbit coupling, so its gap with that may be too wide."]}}